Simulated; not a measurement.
{"formula": "Ta2NiB2", "space_group": "Immm", "property": "relaxed structure and formation energy", "method": {"name": "r²SCAN", "program": "dft", "known_error": "On alloys and other crystals with few anions or none in our tests, it missed measured formation enthalpies by 0.05 eV per atom and volumes by 1.5% on average. Its competing phases and elements may have used any of our builds. Put on one zero, their energies agreed within 0.13 meV per atom in nine of ten, but about one magnetic run in fifty ended in another state."}, "notes": ["A learned potential took the relaxation's first steps, and DFT finished it. No distortion of lower symmetry was looked for, except any that an order of spins or orbitals brings, so the crystal may be unstable against one.", "The values with spin–orbit coupling rest on a further run, with no atom moved. All the others leave it out.", "The hull is built from a list of measured and predicted phases of these elements, in the same method. Most of those were relaxed by a learned potential and then loosely by DFT, which in a few left the potential's cell as it was.", "In our tests the cohesive energies of 22 transition metals missed by 0.4 eV per atom on average, and a compound carries its elements' errors in proportion.", "The states at the Fermi level are averaged over about 0.1 eV.", "The formation energy is relative to bcc Ta, ferromagnetic fcc Ni and α-rhombohedral B.", "Our list of phases has no other structure of this formula, so none was compared."], "structure": {"cell": {"a": 3.246, "b": 4.663, "c": 7.263}, "sites": [["Ta", "4i", 0, 0, 0.2941], ["Ni", "2b", 0, 0.5, 0.5], ["B", "4g", 0, 0.3015, 0]], "relaxed_in": "r²SCAN", "before_relaxation": {"source": "a calculated one from the Alexandria database", "space_group": "Immm", "cell": {"a": 3.27, "b": 4.688, "c": 7.306}, "sites": [["Ta", "4i", 0, 0, 0.2937], ["Ni", "2b", 0, 0.5, 0.5], ["B", "4g", 0, 0.303, 0]]}}, "values": {"formation_energy_eV_per_atom": -0.726, "energy_above_hull_meV_per_atom": 29, "cohesive_energy_eV_per_atom": 7.32, "band_gap_eV": 0.0, "states_at_fermi_level_per_eV_per_atom": 0.42, "unenhanced_sommerfeld_coefficient_mJ_per_K2_per_mol_of_atoms": 0.99, "density_g_per_cm3": 13.36, "volume_Å3_per_atom": 10.99, "magnetic_order": "none", "formation_energy_with_spin_orbit_eV_per_atom": -0.726, "band_gap_with_spin_orbit_eV": 0.0, "states_at_fermi_level_with_spin_orbit_per_eV_per_atom": 0.43, "dimensions_of_bonding": 3, "is_polar": false, "nearest_neighbours_Å": {"B–B": 1.85, "Ni–B": 2.15, "Ta–B": 2.39}, "neighbours": {"Ta": "6 B (4 at 2.39 and 2 at 2.56 Å), 4 Ni (2 at 2.68 and 2 at 2.77 Å) and 7 Ta (4 at 2.91, 1 at 2.99 and 2 at 3.25 Å)", "Ni": "4 B at 2.15 Å and 8 Ta (4 at 2.68 and 4 at 2.77 Å)", "B": "1 B at 1.85 Å, 2 Ni at 2.15 Å and 6 Ta (4 at 2.39 and 2 at 2.56 Å)"}, "shortest_distances_of_other_pairs_Å": {"Ni–Ni": 3.25}, "lowest_mixture_of_other_formulas": [{"formula": "TaNiB", "space_group": "Pnma", "share_of_atoms": 0.6, "formation_energy_eV_per_atom": -0.67, "structure_is_from": "our own calculations"}, {"formula": "TaB", "space_group": "Cmcm", "share_of_atoms": 0.4, "formation_energy_eV_per_atom": -0.884, "structure_is_from": "the Materials Project"}], "energy_above_that_mixture_meV_per_atom": 29}, "notes_on_the_results": {"notes": ["The relaxed crystal is itself among the listed phases, one from Alexandria.", "No lower state came from starting with parallel or opposed spins."]}, "run_times": {"relaxation_and_ground_state": ["The learned potential PET-OMat, first guess at the structure, which DFT may not use (5 atoms): 8 s on 4 vCPUs (AMD EPYC).", "r²SCAN single point, 7 runs: from 5 s (5 atoms, 576 k-points, light settings) to 10 s (5 atoms, 1,600 k-points) on 4 vCPUs (AMD EPYC), summing to 48 s.", "r²SCAN single point, 3 runs (10 atoms, 288 k-points, spin-polarised, light settings): 7 to 8 s each on 16 vCPUs (AMD EPYC), summing to 22 s.", "r²SCAN relaxation (5 atoms, 675 k-points, 7 steps): 8 s on 4 vCPUs (AMD EPYC).", "r²SCAN relaxation (5 atoms, 1,600 k-points, 5 steps): 7 s on 16 vCPUs (AMD EPYC).", "r²SCAN single point with band energies (5 atoms, 864 k-points, bands at 588 k-points): 12 s on 4 vCPUs (AMD EPYC).", "r²SCAN single point with density of states (5 atoms, 432 k-points, 3,456-point k-mesh for the density of states): 13 s on 4 vCPUs (AMD EPYC).", "r²SCAN+SOC single point with density of states (5 atoms, 432 k-points, 3,456-point k-mesh for the density of states): 15 s on 16 vCPUs (AMD EPYC).", "Together these used 18 vCPU-minutes."]}}